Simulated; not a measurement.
{"formula": "CaTiAs2", "space_group": "R-3m", "property": "optical response and colour of a metal", "method": {"name": "r²SCAN", "program": "dft", "known_error": "In our tests on 21 metals, its reflectance near 633 nm missed the measured one by 4 percentage points in the median, but by 19 to 28 in copper, TiN and AuAl₂, and in an earlier test by 38 in VN."}, "notes": ["The spectrum is that of independent particles, without local fields or spin–orbit coupling. The free electrons' damping isn't calculated, but taken as 0.1 eV. The transitions between bands are smeared by 0.1 eV, and their lifetimes, which would smooth peaks and dips, are left out.", "A reflectance is a flat surface's at normal incidence, and the colour is that of its mirror reflection in daylight. They and ε are means over polarisations. The film is free-standing and has that mean ε, and the sunlight is AM1.5G. The sphere is far smaller than the wavelength, and a value for a range is a mean over photon energy. The dip is the lowest clear local minimum from 390 to 750 nm, and its place is only rough.", "The lowest plasmon is taken as the first energy at which ε₁ rises through zero with an ε₂ under 2, or under 5 if that zero is sharp. The strongest peak of energy loss can lie far higher. Over 8 eV ε₁ often grazes zero, so the plasmon can be many eV wide, and another zero could have counted. Its energy hasn't been tested against measurement."], "structure": {"cell": {"a": 3.821, "c": 20.081}, "sites": [["Ca", "3a", 0, 0, 0], ["Ti", "3b", 0, 0, 0.5], ["As", "6c", 0, 0, 0.2377]], "relaxed_in": "r²SCAN", "starting_structure": "a calculated one from the Alexandria database"}, "values": {"unscreened_plasma_energy_of_free_electrons_eV": 2.6, "least_unscreened_plasma_energy_over_polarisations_eV": 2.2, "polarisation_of_plasmon_and_onset": "across c", "lowest_plasmon_eV": 17.0, "interband_onset_eV": null, "reflectance_percent": {"450 nm": 41, "550 nm": 34, "633 nm": 36, "650 nm": 39}, "permittivity_at_633_nm": {"ε1": 3.1, "ε2": 8.5}, "dip_in_reflectance": {"wavelength_nm": 580, "reflectance_percent": 32}, "interband_ε2": {"0.5 eV": 5.7, "0.75 eV": 18, "1 eV": 21, "1.25 eV": 21, "1.5 eV": 18, "2 eV": 8.1, "3 eV": 11, "5 eV": 8.4}, "colour_CIELAB": {"L*": 65, "a*": 3, "b*": -7, "C*": 8}, "sunlight_absorbed_by_an_opaque_piece_percent": 57, "daylight_through_a_10_nm_film_percent": 43, "width_of_hyperbolic_range_eV": 0.0, "absorption_of_a_small_sphere_in_water_um2_per_um3": {"400 to 700 nm": 14, "700 to 1350 nm": 5.9}, "mean_interband_ε2_from_800_to_2500_nm": 18}, "ground_state": {"method": "r²SCAN", "program": "dft", "energy_above_hull_meV_per_atom": 0, "magnetic_order": "none"}, "notes_on_the_results": {"notes": ["The free electrons' plasma energy is 2.60 eV (2.8 across c and 2.2 along c). The plasmon is given for light polarised across c, where the crystal conducts best. That polarisation's ε₁ first rises through zero at 0.47 eV, but with an ε₂ of 13 that is too damped to count as a plasmon. The lowest zero that is sharp, or has little loss, is the plasmon at 17.00 eV.", "Up to 8 eV, the mean ε₂ of the transitions between bands has local peaks of 21 at 1.0 eV, 13 at 3.5 eV and 6.7 at 6.6 eV. For light polarised across c, the ε₂ of the transitions between bands is already over 1 at 0.3 eV, the lowest energy that is looked at, so no onset is given. A clear window, in which it stays under 1 just above the plasmon, is looked for only where the plasmon lies under 5 eV.", "At 633 nm, depending on the polarisation, it reflects 39% across c and 32% along c, a contrast of 7 points.", "Between 0.5 and 5 eV, a small sphere of it in water absorbs with its most prominent peak at 1.93 eV, where its cross-section for each volume is 16 μm² per μm³ and ε is 0.08 + 9.5i for the polarisation that absorbs most. By 5 eV that cross-section has risen further, to 60. The sphere's plasmon needs ε₁ near −3.5 and a small ε₂.", "From 4.04 eV to 4.49 eV, ε₁ is negative for one polarisation and positive for another, and that is the widest of several such stretches. But to count as hyperbolic it has to be larger in size than ε₂ in both, and no such range is 0.05 eV wide. Within that stretch it comes nearest at 4.32 eV, where ε is −0.64 + 8.9i across c and 1.5 + 9.4i along c."]}, "run_times": {"this_property": ["r²SCAN single point with independent-particle optics (4 atoms, 864 k-points, 35 empty bands): 6.9 min on 4 vCPUs (AMD EPYC)."]}}